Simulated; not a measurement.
{"formula": "As2Se3", "space_group": "P2_1/c", "property": "phonon spectrum", "method": {"name": "harmonic phonons by finite displacements in r²SCAN+rVV10", "program": "The DFT code for the forces and phonopy 4.13 for the interpolation, with our own scripts for the force constants and sums", "known_error": "In our tests of r²SCAN on insulators without moments, the highest optical frequency at Γ, without any longitudinal shift, was typically 1.3% from the measured one (91 crystals) and the entropy at 298 K 1.2% (62), with nine in ten within about 6 and 4%, but one soft polar mode was 30% too low."}, "notes": ["The force constants are from frozen waves at 10 distinct wavevectors, on a superlattice that is at least 17 Å across.", "The LO–TO splitting is from Born charges and ε∞ found by perturbation theory with r²SCAN.", "The sums over the modes are given whether or not the crystal survives to each temperature, and leave out anharmonicity and thermal expansion.", "An instability between the calculated wavevectors could be missed, as could a weak one to a uniform strain.", "The Debye temperature is that of a Debye spectrum with the same mean frequency, and can lie far from the usual one, which rests on the sound waves.", "The dispersion's lines are in the reciprocal axes of the conventional cell, and run from Γ up to the wave that doubles the primitive cell. A point with * is interpolated, which is least sure for the lowest branches, and can make a real mode imaginary. At ζ = 0 the longitudinal modes have their shift for that direction.", "Wavevectors q are in the reciprocal axes of the conventional cell.", "The remaining notes are on the crystal's structure and ground state.", "The gap in r²SCAN+rVV10 is typically 20 to 30% too narrow, by our tests."], "values": {"has_imaginary_modes": false, "highest_frequency_cm-1": 282, "optical_frequencies_at_gamma_cm-1": [20, 30, 37, 48, 48, 49, 51, 51, 54, 72, 73, 74, 76, 87, 90, 90, 94, 100, 103, 104, 105, 106, 107, 109, 110, 118, 121, 127, 130, 132, 136, 143, 146, 197, 197, 198, 200, 214, 216, 220, 223, 227, 230, 232, 236, 245, 246, 248, 250, 250, 250, 251, 253, 273, 274, 277, 282], "frequencies_at_zone_boundary_cm-1": {"q = (0, 1/2, 0)": [14, 14, 24, 24, 38, 38, 41, 41, 48, 48, 50, 50, 73, 73, 75, 75, 88, 88, 91, 91, 101, 101, 106, 106, 107, 107, 110, 110, 119, 119, 128, 128, 133, 133, 145, 145, 197, 197, 198, 198, 215, 215, 222, 222, 229, 229, 234, 234, 246, 246, 249, 249, 250, 250, 252, 252, 273, 273, 282, 282], "q = (0, 0, 1/2)": [21, 21, 31, 31, 36, 36, 46, 46, 56, 56, 58, 58, 63, 63, 68, 68, 86, 86, 89, 89, 98, 98, 101, 101, 111, 111, 114, 114, 124, 124, 125, 125, 138, 138, 143, 143, 201, 201, 203, 203, 214, 214, 221, 221, 233, 233, 236, 236, 247, 247, 248, 248, 250, 250, 251, 251, 275, 275, 279, 279], "q = (0, 1/2, 1/2)": [32, 32, 34, 34, 37, 37, 37, 37, 57, 57, 60, 60, 63, 63, 65, 65, 87, 87, 88, 88, 97, 97, 103, 103, 112, 112, 112, 112, 124, 124, 125, 125, 138, 138, 144, 144, 202, 202, 202, 202, 216, 216, 217, 217, 232, 232, 234, 234, 247, 247, 248, 248, 250, 250, 250, 250, 275, 275, 280, 280], "q = (1/2, 1/2, 0)": [43, 43, 50, 50, 51, 51, 53, 53, 56, 56, 59, 59, 73, 73, 77, 77, 82, 82, 86, 86, 90, 90, 91, 91, 97, 97, 101, 101, 124, 124, 129, 129, 142, 142, 146, 146, 196, 196, 197, 197, 220, 220, 223, 223, 234, 234, 238, 238, 245, 245, 245, 245, 256, 256, 257, 257, 268, 268, 271, 271], "q = (1/2, 0, 0)": [44, 47, 47, 48, 49, 50, 54, 56, 57, 58, 58, 60, 72, 75, 75, 78, 82, 84, 84, 86, 90, 91, 91, 92, 98, 99, 100, 100, 124, 125, 126, 133, 140, 141, 145, 149, 196, 196, 196, 198, 218, 220, 222, 225, 233, 235, 236, 238, 244, 245, 245, 245, 256, 256, 257, 257, 269, 269, 269, 270], "q = (1/2, 1/2, 1/2)": [44, 44, 50, 50, 56, 56, 57, 57, 63, 63, 63, 63, 71, 71, 74, 74, 81, 81, 82, 82, 84, 84, 85, 85, 98, 98, 102, 102, 133, 133, 134, 134, 138, 138, 143, 143, 196, 196, 196, 196, 222, 222, 222, 222, 234, 234, 236, 236, 244, 244, 246, 246, 256, 256, 256, 256, 269, 269, 272, 272], "q = (1/2, 0, 1/2)": [46, 46, 50, 50, 54, 54, 57, 57, 60, 60, 64, 64, 71, 71, 74, 74, 80, 80, 82, 82, 84, 84, 89, 89, 98, 98, 101, 101, 131, 131, 135, 135, 138, 138, 143, 143, 196, 196, 197, 197, 221, 221, 224, 224, 234, 234, 236, 236, 244, 244, 246, 246, 256, 256, 256, 256, 270, 270, 270, 270]}, "dispersion_cm-1": {"(ζ, 0, 0)": {"ζ = 0": [0, 0, 0, 20, 30, 37, 48, 48, 49, 51, 51, 54, 72, 73, 74, 76, 87, 90, 94, 94, 100, 103, 104, 105, 107, 108, 109, 110, 118, 121, 127, 131, 132, 136, 143, 146, 197, 198, 198, 200, 214, 220, 221, 223, 230, 232, 236, 236, 245, 247, 248, 250, 250, 250, 252, 253, 273, 274, 277, 282], "ζ = 1/4*": [26, 34, 38, 42, 43, 47, 49, 50, 52, 54, 59, 63, 64, 67, 76, 78, 84, 85, 86, 87, 95, 96, 96, 98, 103, 103, 105, 107, 121, 125, 130, 135, 138, 141, 143, 144, 197, 198, 199, 199, 217, 220, 223, 225, 233, 235, 237, 238, 245, 245, 246, 248, 249, 252, 252, 254, 268, 271, 277, 280], "ζ = 1/2": [44, 47, 47, 48, 49, 50, 54, 56, 57, 58, 58, 60, 72, 75, 75, 78, 82, 84, 84, 86, 90, 91, 91, 92, 98, 99, 100, 100, 124, 125, 126, 133, 140, 141, 145, 149, 196, 196, 196, 198, 218, 220, 222, 225, 233, 235, 236, 238, 244, 245, 245, 245, 256, 256, 257, 257, 269, 269, 269, 270]}, "(0, ζ, 0)": {"ζ = 0": [0, 0, 0, 20, 30, 37, 48, 48, 49, 51, 51, 54, 72, 73, 74, 76, 87, 90, 90, 94, 100, 103, 104, 105, 106, 108, 109, 110, 118, 121, 127, 130, 132, 136, 143, 146, 197, 197, 198, 200, 214, 216, 220, 223, 227, 230, 232, 236, 246, 247, 248, 250, 250, 250, 251, 253, 273, 274, 281, 282], "ζ = 1/4*": [8, 13, 18, 21, 29, 38, 45, 49, 49, 50, 51, 51, 72, 73, 74, 76, 87, 89, 90, 93, 100, 102, 105, 105, 107, 107, 110, 110, 118, 121, 127, 130, 132, 135, 144, 146, 197, 197, 198, 200, 215, 215, 220, 223, 228, 230, 233, 236, 246, 246, 248, 249, 249, 251, 251, 253, 273, 274, 281, 282], "ζ = 1/2": [14, 14, 24, 24, 38, 38, 41, 41, 48, 48, 50, 50, 73, 73, 75, 75, 88, 88, 91, 91, 101, 101, 106, 106, 107, 107, 110, 110, 119, 119, 128, 128, 133, 133, 145, 145, 197, 197, 198, 198, 215, 215, 222, 222, 229, 229, 234, 234, 246, 246, 249, 249, 250, 250, 252, 252, 273, 273, 282, 282]}, "(0, 0, ζ)": {"ζ = 0": [0, 0, 0, 20, 30, 37, 48, 48, 49, 51, 51, 54, 72, 73, 74, 76, 87, 90, 90, 94, 100, 103, 104, 105, 107, 108, 109, 110, 118, 121, 127, 131, 132, 136, 143, 146, 197, 198, 200, 209, 214, 217, 220, 223, 230, 232, 236, 238, 245, 247, 248, 250, 250, 250, 251, 253, 273, 274, 277, 282], "ζ = 1/4*": [11, 16, 25, 28, 31, 42, 43, 45, 46, 51, 55, 59, 67, 70, 73, 75, 86, 89, 90, 91, 95, 97, 102, 104, 108, 111, 113, 115, 118, 120, 128, 130, 132, 139, 142, 146, 198, 200, 201, 207, 214, 218, 218, 223, 231, 232, 236, 237, 246, 247, 248, 249, 250, 250, 251, 252, 273, 276, 277, 282], "ζ = 1/2": [21, 21, 31, 31, 36, 36, 46, 46, 56, 56, 58, 58, 63, 63, 68, 68, 86, 86, 89, 89, 98, 98, 101, 101, 111, 111, 114, 114, 124, 124, 125, 125, 138, 138, 143, 143, 201, 201, 203, 203, 214, 214, 221, 221, 233, 233, 236, 236, 247, 247, 248, 248, 250, 250, 251, 251, 275, 275, 279, 279]}}, "density_of_states": {"bin_width_cm-1": 20, "percent_of_modes": [1, 4, 13, 9, 13, 7, 9, 4, 0, 6, 4, 11, 13, 6, 1]}, "mean_frequency_cm-1": 146, "mean_frequency_by_element_cm-1": {"As": 163, "Se": 135}, "debye_temperature_of_the_mean_frequency_K": 280, "widest_gap_cm-1": 46, "branch_groups": [{"branches": 36, "range_cm-1": [0, 149], "kinetic_energy_percent": {"Se": 68, "As": 32}}, {"branches": 24, "range_cm-1": [195, 282], "kinetic_energy_percent": {"As": 51, "Se": 49}}], "zero_point_energy_meV_per_atom": 27.2, "vibrational_free_energy_meV_per_atom": {"50 K": 26, "100 K": 20, "200 K": -4, "298 K": -40, "600 K": -191, "1000 K": -452}, "vibrational_entropy_J_per_K_mol_atoms": {"50 K": 6.6, "100 K": 16.0, "200 K": 29.9, "298 K": 39.1, "600 K": 56.0, "1000 K": 68.7}, "isochoric_heat_capacity_J_per_K_mol_atoms": {"50 K": 9.9, "100 K": 17.2, "200 K": 22.3, "298 K": 23.7, "600 K": 24.6, "1000 K": 24.8}, "isochoric_specific_heat_at_298_K_J_per_g_K": 0.306, "mean_on_site_force_constant_N_per_m": {"As": 148, "Se": 112}, "rms_displacement_along_one_axis_at_298_K_Å": {"As": 0.128, "Se": 0.135}, "rms_displacement_along_one_axis_at_0_K_Å": {"As": 0.046, "Se": 0.049}, "rms_displacement_by_axis_at_298_K_Å": {"As": {"a": 0.135, "b": 0.141, "c": 0.108}, "Se": {"a": 0.149, "b": 0.138, "c": 0.12}}}, "measured": ["The measured heat capacity is 24.28 J/(K·mol of atoms), at 298 K, by adiabatic calorimetry (quoted by O’Hare et al., IUPAC Conference on Chemical Thermodynamics, 1988).", "The measured standard entropy is 38.76 J/(K·mol of atoms), at 298.15 K, from the measured heat capacity (Koštál et al., Journal of the American Ceramic Society, 2023).", "A measured heat capacity is at constant pressure, and so tends to lie above one at constant volume. It also includes any share of the spins and of the conduction electrons.", "A measured entropy includes any share of the spins and of the conduction electrons, and what expansion adds, which a value at a fixed volume leaves out.", "Measured on As2Se3 (amorphous): Debye temperature 144 K (low-temperature limit).", "Measured on As2Se3 (amorphous): Debye temperature 350 K (calorimetric, glass, from Cp-T curves up to Tg, ±50 K, heat capacity curves).", "Measured: heat capacity 121.6 J/(mol K) (298 K).", "Measured: heat capacity 123 J/(mol K) (300 K, crystalline).", "Measured: heat capacity 121.4 J/(mol K), or 24.28 J/(K·mol of atoms) (monoclinic, 298.15 K).", "Measured: standard entropy 194.6 J/(mol K) (monoclinic, 298.15 K).", "Measured: standard entropy 46.5 cal/(mol K) (298.15 K, crystalline, adiabatic calorimetry).", "Measured: standard entropy 193.8 J/(mol K), or 38.76 J/(K·mol of atoms) (298.15 K, integration of heat capacity measured from very low temperatures)."], "structure": {"cell": {"a": 4.327, "b": 10.001, "c": 12.799, "beta": 109.23}, "sites": [["As", "4e", 0.1074, 0.1756, 0.4892], ["As", "4e", 0.374, 0.1972, 0.7646], ["Se", "4e", 0.1291, 0.6195, 0.5972], ["Se", "4e", 0.3164, 0.0914, 0.3468], ["Se", "4e", 0.4409, 0.7022, 0.3782]], "relaxed_in": "r²SCAN+rVV10", "starting_structure": "a measured one from the Crystallography Open Database"}, "ground_state": {"method": "r²SCAN+rVV10", "program": "dft", "energy_above_hull_meV_per_atom": 0, "magnetic_order": "none"}, "notes_on_the_results": {"notes": ["The optical frequencies at Γ are without the shift of the longitudinal modes, which takes none above the highest.", "The zone's boundary is listed only where a wave doubles the cell. The softest mode there has 62% of its kinetic energy on Se and 38% on As, and moves the atoms mostly along a."]}, "run_times": {"this_property": ["r²SCAN+rVV10 single point, 199 runs: from 14 s (20 atoms, 48 k-points) to 5.2 min (80 atoms, 12 k-points) on 16 vCPUs, summing to 3.6 h.", "r²SCAN DFPT permittivity and Born charges with their ground state (20 atoms, 45 k-points, 140-point k-mesh for the density and further k-points of its own for the field's response): 11 s on one H100 GPU.", "phonopy, phonon spectrum and thermal properties from given force constants (20 atoms): 10 s on 4 vCPUs (Intel Xeon).", "phonopy, phonon density of states from given force constants (20 atoms): 3 s on 4 vCPUs (Intel Xeon).", "phonopy, phonon dispersion from given force constants (20 atoms): 3 s on 4 vCPUs (Intel Xeon).", "Together these used 58 vCPU-hours and 11 s of an H100."]}}